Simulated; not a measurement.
{"material": "amorphous Zr₀.₉Al₀.₁O₁.₁₉N₀.₅₁ on GaN", "family": "amorphous insulators on GaN and silicon carbide", "design": {"channel": "GaN", "host": "Zr", "guest": "Al", "share": 0.1, "nitrogen": 0.3}, "what": "one cell of amorphous Zr₀.₉Al₀.₁O₁.₁₉N₀.₅₁", "formula": "Al4Zr35N20O46", "method": "Quenched from the melt with the learned potential PET-MAD, which also gave the vibrations, and relaxed with its cell in r²SCAN (our DFT code). The gap with vibrations is from one snapshot, so its difference from the gap at rest is noisy. A gap is at Γ. It passes over one filled level for every 20 anions, and up to as many empty ones that are spread over fewer than ten atoms. The optical permittivity is from r²SCAN in VASP.", "check_against_measurements": {"summary": "Barriers for holes were compared with 18 photoemission values from three groups, mostly of simple oxides on GaN. A change of insulator within one group's values was 0.63 eV off, against 1.03 eV for predicting no change, but among the metal oxides alone it was hardly better than predicting no change. Barriers for electrons failed the same check (1.6 eV off, no better than no change), and oxynitrides, the interface's own dipole and the other properties are unchecked.", "properties": {"barrier for holes": {"bar": "missed, with an error in a change of 0.63 eV, where 0.5 was allowed and predicting no change gives 1.03", "least_change_taken_as_resolved": "0.65 eV"}}, "failed": {"barrier for electrons": "an error in a change of 1.63 eV, against a bar of 0.50 and 1.60 for predicting no change"}}, "known_limit": "Against 12 measured cases on GaN and SiC, ten of this method's conduction edges were within about 0.8 eV, as often high as low. MgO's was about 3 eV too low, and that of an oxide of Al and Ti 1.5 eV too high. So a change in the barrier for electrons between insulators was no better than predicting none.", "caveats": ["By our own rule, a cell is partly crystallised if its cations' strongest Bragg peak is over half a perfect crystal's. Glassy ones have 0.15 to 0.4 of it, and some lie between.", "The hybrid's gaps of these glasses can miss those of real films by about 2 eV either way. Silica's is 9.9 eV against a measured 8.9 (Afanas'ev and Stesmans, 2000), and MgO's barriers on GaN are 2.3 eV for holes and 0.1 for electrons, against a measured 1.2 and 2.8 (Supardan and colleagues, 2019)."], "quench_ps": 13.8, "partly_crystallised": false, "density_g_cm3": 5.243, "optical_permittivity_zz": 5.282, "gap_ev": {"r2scan": 3.026, "hse06": 3.838, "dielectric_dependent_pbe0": 4.106, "dielectric_dependent_pbe0_with_vibrations": 3.853}, "cations": {"Al": {"anions_around": 4.75, "median_bond_angstrom": 1.871}, "Zr": {"anions_around": 6.171, "median_bond_angstrom": 2.145}}, "largest_force_left_ev_angstrom": 0.049, "structure_from_learned_potential": {"lattice_angstrom": [[11.078, 0.0, 0.0], [0.0, 11.078, 0.0], [0.0, 0.0, 11.078]], "sites_fractional": [["O", 0.6848, 0.612, 0.7771], ["O", 0.978, 0.036, 0.3213], ["O", 0.7063, 0.2934, 0.9616], ["O", 0.8151, 0.5437, 0.9612], ["N", 0.6165, 0.8679, 0.5182], ["N", 0.7297, 0.0822, 0.3655], ["Zr", 0.3855, 0.4528, 0.1947], ["Zr", 0.8413, 0.6783, 0.3838], ["Zr", 0.6076, 0.3066, 0.1245], ["O", 0.6032, 0.115, 0.6051], ["Zr", 0.6685, 0.4781, 0.646], ["O", 0.718, 0.8884, 0.1759], ["N", 0.8043, 0.822, 0.7217], ["Zr", 0.1707, 0.012, 0.6098], ["Zr", 0.6426, 0.7198, 0.169], ["O", 0.0134, 0.8092, 0.2525], ["Zr", 0.4287, 0.4835, 0.4806], ["O", 0.1788, 0.5408, 0.8731], ["N", 0.4781, 0.0867, 0.3943], ["O", 0.2178, 0.3232, 0.9567], ["Zr", 0.1103, 0.6725, 0.1758], ["Zr", 0.3388, 0.1985, 0.3323], ["Zr", 0.9485, 0.248, 0.7331], ["O", 0.5759, 0.3994, 0.8001], ["N", 0.0385, 0.5104, 0.1028], ["N", 0.4168, 0.6135, 0.3368], ["Zr", 0.8464, 0.7019, 0.8709], ["O", 0.1138, 0.1691, 0.6803], ["O", 0.0778, 0.9929, 0.1011], ["N", 0.548, 0.3668, 0.5609], ["Al", 0.0947, 0.431, 0.963], ["O", 0.8048, 0.5682, 0.5345], ["O", 0.2915, 0.6123, 0.1224], ["N", 0.0334, 0.3975, 0.6299], ["Zr", 0.1435, 0.5338, 0.6867], ["N", 0.7887, 0.3333, 0.669], ["Zr", 0.7772, 0.9796, 0.518], ["N", 0.0227, 0.2947, 0.4019], ["O", 0.0633, 0.9113, 0.7397], ["Al", 0.3825, 0.7321, 0.2133], ["N", 0.5005, 0.3419, 0.3038], ["O", 0.2924, 0.5801, 0.5708], ["O", 0.4614, 0.7399, 0.0626], ["Zr", 0.3948, 0.0177, 0.8614], ["Zr", 0.4726, 0.9814, 0.5489], ["Zr", 0.3703, 0.3794, 0.8522], ["Al", 0.5257, 0.7372, 0.4278], ["N", 0.2546, 0.3204, 0.2008], ["O", 0.3355, 0.0129, 0.6745], ["N", 0.4696, 0.3982, 0.0371], ["Zr", 0.162, 0.2828, 0.5423], ["O", 0.5496, 0.6246, 0.5605], ["Zr", 0.6072, 0.2354, 0.4432], ["Zr", 0.1136, 0.9141, 0.9311], ["O", 0.9573, 0.1193, 0.8865], ["O", 0.2834, 0.8454, 0.8728], ["O", 0.7753, 0.3067, 0.4083], ["O", 0.4889, 0.9706, 0.0033], ["N", 0.5203, 0.8706, 0.7826], ["O", 0.2464, 0.8009, 0.2677], ["O", 0.7002, 0.0812, 0.8539], ["O", 0.1336, 0.7515, 0.0141], ["Zr", 0.3045, 0.6761, 0.9427], ["Zr", 0.902, 0.9164, 0.1371], ["O", 0.7948, 0.331, 0.1725], ["O", 0.3855, 0.8162, 0.489], ["O", 0.2282, 0.0668, 0.9312], ["O", 0.1618, 0.5703, 0.324], ["Zr", 0.8475, 0.5085, 0.1337], ["O", 0.2931, 0.3558, 0.4407], ["Zr", 0.9778, 0.7856, 0.6268], ["Zr", 0.8973, 0.4095, 0.4956], ["N", 0.8799, 0.8292, 0.4756], ["Zr", 0.1783, 0.1797, 0.0803], ["O", 0.6682, 0.7369, 0.9735], ["O", 0.6457, 0.5333, 0.1266], ["O", 0.8316, 0.6857, 0.1835], ["O", 0.0794, 0.6514, 0.5488], ["Zr", 0.8829, 0.1904, 0.2947], ["O", 0.262, 0.0753, 0.2153], ["N", 0.2101, 0.1098, 0.4535], ["Zr", 0.0927, 0.3972, 0.2603], ["N", 0.0198, 0.2549, 0.1408], ["Zr", 0.6248, 0.7673, 0.6807], ["O", 0.5076, 0.8269, 0.2718], ["O", 0.1367, 0.8706, 0.4888], ["O", 0.558, 0.1412, 0.153], ["O", 0.666, 0.6811, 0.3514], ["O", 0.4526, 0.1981, 0.8267], ["Zr", 0.5954, 0.0062, 0.2584], ["Zr", 0.6334, 0.2211, 0.7637], ["Zr", 0.596, 0.5312, 0.9349], ["Zr", 0.8444, 0.9893, 0.8077], ["O", 0.9874, 0.6516, 0.7636], ["Al", 0.545, 0.8359, 0.9453], ["O", 0.2686, 0.3832, 0.696], ["O", 0.9191, 0.5123, 0.3272], ["N", 0.9129, 0.8625, 0.9577], ["O", 0.973, 0.3513, 0.8942], ["Zr", 0.2363, 0.7044, 0.4471], ["Zr", 0.1404, 0.9663, 0.3115], ["O", 0.8365, 0.0909, 0.1266], ["Zr", 0.8745, 0.229, 0.0118], ["N", 0.8747, 0.079, 0.6468], ["N", 0.4267, 0.5672, 0.8642]]}, "structure_after_r2scan": {"lattice_angstrom": [[11.126, -0.252, -0.104], [-0.252, 11.065, -0.362], [-0.104, -0.362, 11.124]], "sites_fractional": [["O", 0.6742, 0.614, 0.7746], ["O", 0.9778, 0.0422, 0.3062], ["O", 0.6922, 0.3122, 0.966], ["O", 0.8037, 0.5468, 0.9525], ["N", 0.6153, 0.871, 0.5292], ["N", 0.7395, 0.075, 0.3752], ["Zr", 0.3677, 0.4709, 0.1709], ["Zr", 0.8278, 0.6588, 0.3842], ["Zr", 0.5981, 0.3323, 0.1369], ["O", 0.5901, 0.1139, 0.6409], ["Zr", 0.6721, 0.469, 0.6431], ["O", 0.7178, 0.8898, 0.1799], ["N", 0.8046, 0.8137, 0.7166], ["Zr", 0.173, 0.9973, 0.62], ["Zr", 0.6389, 0.7231, 0.1745], ["O", 0.0203, 0.8279, 0.2353], ["Zr", 0.4408, 0.4803, 0.4566], ["O", 0.1697, 0.5412, 0.8657], ["N", 0.493, 0.0976, 0.4072], ["O", 0.2051, 0.3291, 0.9506], ["Zr", 0.1072, 0.6844, 0.1677], ["Zr", 0.3873, 0.2175, 0.3097], ["Zr", 0.9466, 0.2375, 0.729], ["O", 0.5607, 0.3985, 0.7868], ["N", 0.0318, 0.5159, 0.0922], ["N", 0.4068, 0.6272, 0.3302], ["Zr", 0.8403, 0.7015, 0.8663], ["O", 0.1085, 0.1593, 0.6725], ["O", 0.0793, 0.0051, 0.0968], ["N", 0.5695, 0.3713, 0.52], ["Al", 0.084, 0.4336, 0.9519], ["O", 0.8035, 0.5588, 0.5371], ["O", 0.2831, 0.63, 0.1153], ["N", 0.0345, 0.376, 0.6355], ["Zr", 0.1543, 0.516, 0.6806], ["N", 0.7644, 0.3125, 0.6729], ["Zr", 0.7888, 0.9539, 0.5106], ["N", 0.0422, 0.3039, 0.3948], ["O", 0.0484, 0.9104, 0.7461], ["Al", 0.3796, 0.7488, 0.2176], ["N", 0.4844, 0.3866, 0.2815], ["O", 0.2898, 0.5646, 0.5546], ["O", 0.459, 0.7532, 0.0691], ["Zr", 0.3999, 0.0105, 0.8689], ["Zr", 0.4691, 0.9862, 0.5475], ["Zr", 0.3654, 0.3708, 0.8516], ["Al", 0.5219, 0.7414, 0.4296], ["N", 0.2478, 0.3328, 0.1984], ["O", 0.3419, 0.012, 0.6806], ["N", 0.4655, 0.3987, 0.028], ["Zr", 0.1692, 0.2587, 0.5293], ["O", 0.5433, 0.6265, 0.5546], ["Zr", 0.6602, 0.2144, 0.5034], ["Zr", 0.1119, 0.9157, 0.9297], ["O", 0.9771, 0.1169, 0.8887], ["O", 0.2802, 0.846, 0.867], ["O", 0.8025, 0.3042, 0.4198], ["O", 0.5034, 0.9818, 0.0152], ["N", 0.5237, 0.8659, 0.8004], ["O", 0.2469, 0.8182, 0.2714], ["O", 0.7455, 0.1098, 0.8723], ["O", 0.1323, 0.7575, 0.0084], ["Zr", 0.3007, 0.6819, 0.9381], ["Zr", 0.8988, 0.9245, 0.1392], ["O", 0.7909, 0.3355, 0.1698], ["O", 0.3857, 0.816, 0.493], ["O", 0.2354, 0.0652, 0.9337], ["O", 0.1561, 0.5838, 0.3106], ["Zr", 0.8448, 0.5099, 0.1203], ["O", 0.3211, 0.3238, 0.451], ["Zr", 0.9816, 0.7579, 0.6258], ["Zr", 0.9291, 0.4256, 0.4929], ["N", 0.8928, 0.8099, 0.4709], ["Zr", 0.1713, 0.1866, 0.0732], ["O", 0.6627, 0.7326, 0.9815], ["O", 0.644, 0.5346, 0.1231], ["O", 0.8276, 0.683, 0.1923], ["O", 0.0572, 0.6, 0.5424], ["Zr", 0.8881, 0.1932, 0.2916], ["O", 0.2691, 0.0965, 0.2086], ["N", 0.1997, 0.0749, 0.4585], ["Zr", 0.0877, 0.4037, 0.2479], ["N", 0.0119, 0.2558, 0.1353], ["Zr", 0.6172, 0.7667, 0.6837], ["O", 0.5122, 0.8399, 0.281], ["O", 0.1417, 0.8237, 0.5426], ["O", 0.5387, 0.1682, 0.1867], ["O", 0.6554, 0.681, 0.3518], ["O", 0.4509, 0.194, 0.845], ["Zr", 0.599, 0.0188, 0.2601], ["Zr", 0.6319, 0.2278, 0.7971], ["Zr", 0.5927, 0.531, 0.9322], ["Zr", 0.8594, 0.9828, 0.8034], ["O", 0.9813, 0.6488, 0.7679], ["Al", 0.5506, 0.84, 0.9602], ["O", 0.2688, 0.3723, 0.6906], ["O", 0.9192, 0.5092, 0.3196], ["N", 0.9087, 0.8658, 0.958], ["O", 0.9541, 0.3469, 0.8933], ["Zr", 0.2393, 0.6929, 0.4484], ["Zr", 0.1492, 0.9824, 0.2903], ["O", 0.8217, 0.094, 0.1278], ["Zr", 0.8573, 0.221, 0.0051], ["N", 0.8664, 0.0706, 0.6425], ["N", 0.418, 0.5641, 0.8697]]}, "run_times": ["r²SCAN and HSE06 on the channel's crystal in our DFT code (4 atoms): 11 s on 16 vCPUs (Intel Xeon).", "melt, quench and vibrations of the glass with PET-MAD, 6 runs (105 atoms): 1,179 to 2,514 s each on 4 vCPUs (AMD EPYC, Intel Xeon).", "r²SCAN relaxation of the glass in our DFT code, 6 runs (105 atoms): 302 to 735 s each on 16 vCPUs (AMD EPYC, Intel Xeon).", "levels of the glass in our DFT code, once with HSE06 and twice with dielectric-dependent PBE0, 6 runs (105 atoms): 229 to 578 s each on 16 vCPUs (AMD EPYC, Intel Xeon).", "melt and quench of the insulator on the channel with PET-MAD, 10 runs (284 atoms): 726 to 1,392 s each on 16 vCPUs (AMD EPYC, Intel Xeon).", "r²SCAN relaxation of the stack in our DFT code, 10 runs (374 atoms): 342 to 961 s each on 16 vCPUs (AMD EPYC, Intel Xeon)."]}